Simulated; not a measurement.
{"material": "amorphous Ga₂₆Ge₂₀Se₅₄", "nominal_atomic_percent": {"Ga": 26.0, "Ge": 20.0, "Se": 54.0}, "how_its_cells_were_made": "A learned potential (a NEP) cooled 6 melts of about 100 atoms (starting temperature 1200 K) at 0.7 K/ps, under 0.3 GPa, and another, PET-MAD, annealed them. VASP, in r²SCAN+rVV10 without spin, then relaxed each glass's atoms and volume at 0 K. The melts were cooled under a load, which was chosen to bring six trial glasses near their measured densities. So fast a quench leaves more disorder than a real glass has, and the composition may really crystallise or unmix.", "cell": "Number 4 of 6. One cell's values scatter about the glass's.", "atoms_in_the_cell": {"Ga": 26, "Ge": 20, "Se": 54}, "structure": {"method": "A learned potential's quench, last relaxed in r²SCAN+rVV10 by our DFT code.", "cubic_cell_side_angstrom": 13.766, "positions_angstrom": {"Ga": [[9.66, 9.22, 1.72], [9.18, 13.06, 1.54], [4.45, 11.18, 4.28], [7.81, 7.8, 7.57], [6.84, 6.17, 1.73], [0.49, 0.97, 1.99], [12.3, 4.47, 9.71], [0.67, 1.83, 7.81], [3.97, 10.3, 9.83], [11.06, 8.73, 7.59], [5.72, 0.2, 11.0], [7.95, 11.53, 8.83], [2.14, 6.17, 12.11], [2.41, 12.42, 1.33], [11.21, 10.83, 10.28], [2.57, 1.24, 13.33], [10.69, 5.68, 1.42], [13.7, 12.72, 9.81], [5.91, 5.26, 5.11], [3.19, 6.28, 2.14], [0.02, 4.45, 3.0], [10.91, 2.02, 3.38], [12.3, 12.0, 0.13], [9.04, 3.18, 10.99], [13.34, 8.01, 0.55], [4.17, 8.39, 13.14]], "Ge": [[2.45, 12.43, 7.07], [1.63, 5.35, 4.81], [13.65, 4.17, 0.49], [10.7, 2.03, 7.48], [6.21, 5.62, 10.09], [7.77, 2.27, 4.75], [10.23, 5.69, 9.18], [3.07, 0.93, 9.87], [9.78, 13.73, 10.92], [7.5, 13.55, 4.31], [9.37, 7.04, 11.14], [13.23, 8.09, 3.0], [5.17, 12.52, 13.08], [8.2, 10.81, 4.29], [7.68, 2.95, 2.34], [3.0, 4.93, 8.98], [12.23, 10.1, 4.3], [6.16, 1.24, 8.73], [3.51, 8.15, 6.87], [4.8, 13.28, 7.38]], "Se": [[1.74, 11.21, 9.05], [7.3, 7.92, 9.93], [9.95, 3.23, 5.29], [2.65, 12.64, 12.68], [7.76, 5.99, 3.88], [10.45, 13.46, 3.56], [5.22, 10.24, 11.93], [8.96, 3.66, 8.59], [11.88, 6.02, 3.55], [5.6, 11.0, 8.14], [6.1, 4.03, 0.98], [5.71, 6.65, 7.04], [2.28, 4.83, 0.39], [0.18, 1.6, 13.47], [5.02, 7.82, 1.63], [9.89, 6.63, 6.95], [11.44, 9.7, 0.15], [7.85, 5.02, 11.95], [1.79, 7.6, 3.7], [0.96, 4.75, 10.55], [2.34, 10.79, 5.39], [11.62, 8.53, 9.89], [4.96, 13.5, 4.93], [13.27, 2.15, 3.86], [13.0, 9.03, 6.36], [13.18, 11.35, 11.74], [8.88, 11.27, 11.08], [7.1, 0.57, 1.84], [8.85, 7.13, 0.66], [2.95, 1.01, 2.01], [4.59, 6.24, 12.08], [2.97, 2.64, 7.92], [4.05, 2.31, 11.76], [12.81, 3.57, 7.43], [3.87, 10.78, 1.98], [7.99, 10.94, 1.53], [6.15, 9.56, 4.67], [1.79, 6.21, 7.13], [10.04, 8.81, 4.01], [0.51, 1.22, 10.18], [7.91, 1.26, 11.96], [11.8, 12.29, 8.47], [10.66, 13.69, 13.54], [8.24, 0.03, 8.15], [10.06, 3.26, 1.37], [11.38, 2.99, 11.42], [3.82, 4.65, 3.84], [3.38, 8.08, 9.34], [1.61, 8.44, 12.8], [0.04, 12.31, 2.06], [0.68, 0.02, 6.28], [6.11, 3.11, 6.13], [12.14, 6.19, 13.26], [8.9, 10.01, 7.15]]}}, "density": {"method": "The volume that VASP's r²SCAN+rVV10 gave after the learned potential's quench.", "known_error": "It was about 4% under the measured density in 32 chalcogenide glasses and films.", "g_per_cm3": 4.79}, "thermal_conductivity": {"method": "Calculated by the harmonic theory of Allen and Feldman, in r²SCAN+rVV10 without spin, by our plane-wave PAW DFT code. That relaxed the cell's atoms again at its volume, to 0.003 eV/Å, and found its force constants by perturbation theory, at 420 eV and Γ. They were interpolated to 4×4×4 wavevectors, with the long-ranged forces of the Born charges. A mode's diffusivity sums its couplings to the others by the heat flux, and we gave that sum's delta function a Gaussian's standard deviation of 0.47 meV, which is four spacings of the lower half of the modes. The modes have Bose–Einstein statistics, and the structure is frozen at every temperature. Anharmonicity, the long free paths of sound waves, any electrons' heat and a film's interfaces are left out.", "known_error": "It usually reads low, and it failed its check on changes. For about 35 chalcogenide glasses and films at room temperature, it gave a median of about 0.75 of the measured value, and 0.6 to 1.15 for eight in ten. Most bulk selenides read about 0.7, as did Ge₂Sb₂Te₅, the best-measured film, while one laboratory's films and two Te-rich glasses mostly read high. It followed the changes among bulk Ge–Ga–Se glasses, but among like tellurides it did worse than assuming none. Other temperatures are unchecked, and many such glasses soften or crystallise below 600 K.", "at_300_k_w_per_m_k": 0.218, "along_x_y_and_z_at_300_k_w_per_m_k": [0.224, 0.217, 0.214], "by_temperature_w_per_m_k": {"100 K": 0.188, "150 K": 0.205, "200 K": 0.212, "250 K": 0.216, "300 K": 0.218, "400 K": 0.221, "500 K": 0.222, "600 K": 0.222}}, "dielectric_response": {"method": "Perturbation theory in r²SCAN+rVV10 by our DFT code, on one shifted k-point, with the ions' part from the harmonic modes at Γ. One soft mode can dominate that part in a cell.", "known_error": "These weren't checked against measurements, and defect levels in a quenched cell's gap can inflate them. In 99 chalcogenide cells the electronic constant was a median 6% above that of a method in VASP, and the static one 9%. In this cell, the program warned that the k-points may be too few for this response.", "electronic_dielectric_constant": 9.55, "static_dielectric_constant": 21.3, "mean_born_charges_e": {"Ga": 2.46, "Ge": 1.89, "Se": -1.88}}, "run_times": ["r²SCAN+rVV10 relaxation, perturbation theory with a field and Allen–Feldman sums in our DFT code (100 atoms): 3,122 s on 16 vCPUs (AMD EPYC)."]}